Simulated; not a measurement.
{"formula": "(C6H4O2)(C6I2F4)", "space_group": "P-1", "property": "spin–orbit splittings at the band edges", "method": {"name": "r²SCAN with spin–orbit coupling", "program": "dft", "known_error": "In our tests on 11 semiconductors with no atom heavier than tellurium, r²SCAN's split-off energies were typically 5% under the measured ones (in Carrier and Wei, arXiv:cond-mat/0403409), while its gaps are usually too narrow, and its spin splittings have had only one test against measurement (Sakano et al., arXiv:1205.3005)."}, "notes": ["The bands, and so the gap, were made self-consistent with spin–orbit coupling, with no atom moved.", "The crystal has an inversion, which with time reversal keeps every level twofold, so no band's spins are split.", "Coordinates of k are in the reciprocal axes of the conventional cell."], "caution": "The crystal's structure or ground state is in some doubt; see the notes after the results.", "values": {"r²SCAN_gap_without_the_coupling_eV": 1.08, "r²SCAN_gap_with_the_coupling_eV": 1.04, "valence_top_at": "Γ", "conduction_bottom_at": "zone-boundary point k = (0, 0.5, 0)", "valence_spin_splitting_meV": 0, "valence_spin_splitting_coefficient_α_eV_Å": 0, "conduction_spin_splitting_meV": 0, "conduction_spin_splitting_coefficient_α_eV_Å": 0}, "structure": {"cell": {"a": 5.763, "b": 5.997, "c": 9.65, "alpha": 101, "beta": 94.25, "gamma": 99.36}, "sites": [["C", "2i", 0.0672, 0.2933, 0.4469], ["C", "2i", 0.0581, 0.835, 0.079], ["C", "2i", 0.1056, 0.6291, 0.6291], ["C", "2i", 0.1723, 0.2032, 0.007], ["C", "2i", 0.1767, 0.4217, 0.577], ["C", "2i", 0.2267, 0.0482, 0.0813], ["H", "2i", 0.2908, 0.3633, 0.0081], ["H", "2i", 0.3936, 0.0737, 0.1471], ["O", "2i", 0.1071, 0.6918, 0.1467], ["I", "2i", 0.4586, 0.3243, 0.6833], ["F", "2i", 0.131, 0.0938, 0.3905], ["F", "2i", 0.2042, 0.76, 0.7543]], "relaxed_in": "r²SCAN+rVV10", "starting_structure": "a measured one from the Crystallography Open Database"}, "ground_state": {"method": "r²SCAN+rVV10", "program": "dft", "energy_above_hull_meV_per_atom": 394, "magnetic_order": "none"}, "notes_on_the_results": {"notes": ["Without the coupling, neither edge is a threefold level that lies clear of the other bands, so no split-off energy is given.", "The remaining notes are on the crystal's structure and ground state.", "Its volume ends 9% smaller than in the measured structure from which it began. The calculation leaves out thermal and zero-point expansion.", "In our tests on crystals of molecules, so narrow a gap in r²SCAN+rVV10 was typically 25 to 40% narrower than HSE06's, which may itself be too narrow."]}, "run_times": {"this_property": ["r²SCAN single point (24 atoms, 36 k-points): 13 s on 4 vCPUs (Intel Xeon).", "r²SCAN single point (24 atoms, 140 k-points): 18 s on 16 vCPUs (Intel Xeon).", "r²SCAN single point with band energies, 2 runs (24 atoms, 36 k-points): 7 s (bands at 29 k-points) and 13 s (bands at 115 k-points) on 16 vCPUs (AMD EPYC).", "r²SCAN+SOC single point with band energies (24 atoms, 36 k-points, with a search for the band edges over many further k-points): 20 s on 16 vCPUs (AMD EPYC).", "Together these used 16 vCPU-minutes."]}}